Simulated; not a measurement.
{"formula": "Zr2Te3", "space_group": "P2_1/m", "property": "relaxed structure and formation energy", "method": {"name": "r²SCAN+rVV10", "program": "dft", "known_error": "On compounds with a large volume per atom in our tests, it missed measured formation enthalpies by 0.06 eV per atom and volumes by 1.7% on average. Its competing phases and elements may have used any of our builds. Put on one zero, their energies agreed within 0.13 meV per atom in nine of ten, but about one magnetic run in fifty ended in another state."}, "notes": ["A learned potential took the relaxation's first steps, and DFT finished it. No distortion of lower symmetry was looked for, except any that an order of spins or orbitals brings, so the crystal may be unstable against one.", "The values with spin–orbit coupling rest on a further run, with no atom moved. All the others leave it out.", "The hull is built from a list of measured and predicted phases of these elements, in the same method. Most of those were relaxed by a learned potential and then loosely by DFT, which in a few left the potential's cell as it was.", "In our tests the cohesive energies of 22 transition metals missed by 0.4 eV per atom on average, and a compound carries its elements' errors in proportion.", "A label such as Zr1 counts that element's sites, in the structure's order.", "The formation energy is relative to ω-Zr (lower in r²SCAN+rVV10 than its usual form) and trigonal Te."], "caution": "Some of these results are doubtful; see the notes after them.", "values": {"formation_energy_eV_per_atom": -1.075, "energy_above_hull_meV_per_atom": 4, "cohesive_energy_eV_per_atom": 4.97, "band_gap_eV": 0.0, "states_at_fermi_level_per_eV_per_atom": 0.21, "unenhanced_sommerfeld_coefficient_mJ_per_K2_per_mol_of_atoms": 0.49, "density_g_per_cm3": 6.56, "volume_Å3_per_atom": 28.61, "magnetic_order": "none", "formation_energy_with_spin_orbit_eV_per_atom": -1.068, "band_gap_with_spin_orbit_eV": 0.0, "states_at_fermi_level_with_spin_orbit_per_eV_per_atom": 0.21, "dimensions_of_bonding": 3, "is_polar": false, "nearest_neighbours_Å": {"Zr–Te": 2.86}, "neighbours": {"Zr1": "6 Te at 2.87 to 2.98 Å and 1 Zr at 3.33 Å [ZrTe₆ octahedron, angles 84 to 97°]", "Zr2": "6 Te at 2.86 to 3.10 Å and 3 Zr (1 at 3.33 and 2 at 3.70 Å) [ZrTe₆ octahedron, angles 80 to 100°]", "Te1": "4 Zr (1 at 2.86, 2 at 2.90 and 1 at 2.92 Å)", "Te2": "3 Zr (1 at 2.87 and 2 at 2.88 Å)", "Te3": "5 Zr (2 at 2.96, 2 at 2.98 and 1 at 3.10 Å)"}, "lowest_mixture_of_other_formulas": [{"formula": "Zr5Te8", "space_group": "C2/m", "share_of_atoms": 0.867, "formation_energy_eV_per_atom": -1.08, "structure_is_by_analogy": true}, {"formula": "ZrTe", "space_group": "P-6m2", "share_of_atoms": 0.133, "formation_energy_eV_per_atom": -1.074, "structure_is_from": "the Materials Project"}], "energy_above_that_mixture_meV_per_atom": 4}, "structure": {"cell": {"a": 7.273, "b": 4.012, "c": 10.116, "beta": 104.3}, "sites": [["Zr", "2e", 0.1332, 0.25, 0.1555], ["Zr", "2e", 0.2843, 0.25, 0.4944], ["Te", "2e", 0.5282, 0.25, 0.3117], ["Te", "2e", 0.7413, 0.25, 0.0074], ["Te", "2e", 0.9814, 0.25, 0.6622]], "relaxed_in": "r²SCAN+rVV10", "before_relaxation": {"source": "a calculated one from the Alexandria database", "space_group": "P2_1/m", "cell": {"a": 7.312, "b": 3.982, "c": 10.237, "beta": 104.4}, "sites": [["Zr", "2e", 0.1274, 0.25, 0.1523], ["Zr", "2e", 0.2875, 0.25, 0.4949], ["Te", "2e", 0.5239, 0.25, 0.3095], ["Te", "2e", 0.7372, 0.25, 0.0066], ["Te", "2e", 0.9833, 0.25, 0.6621]]}}, "notes_on_the_results": {"notes": ["The states at the Fermi level are averaged over about 0.1 eV. Its bands overlap so little that this average may be what gives it most of them, so they and the Sommerfeld coefficient are only rough.", "Through its 6 Te, Zr1 shares a face with 1 Zr, edges with 4 Zr, and corners with 6 Zr (Zr–Te–Zr 123 to 133°). Through its 6 Te, Zr2 shares a face with 1 Zr, edges with 6 Zr, and corners with 6 Zr (Zr–Te–Zr 123 to 133°).", "Another structure of this formula, one from the Materials Project in space group R-3, lies 2 meV per atom below the crystal, which counts as a tie, and has nearly the same volume.", "No lower state came from starting with parallel spins.", "It has no gap, as the valence and conduction bands overlap, by at least 0.14 eV.", "With spin–orbit coupling it has no gap, as the valence and conduction bands overlap by at least 0.13 eV. Without it there is none, as they overlap by at least 0.14 eV. The two overlaps come from different k-points, so a change in them needn't all be the coupling's."]}, "run_times": {"relaxation_and_ground_state": ["The learned potential PET-MAD, first guess at the structure, which DFT may not use (10 atoms): 13 s on 4 vCPUs (AMD EPYC).", "r²SCAN+rVV10 single point, 2 runs (10 atoms): 16 s (120 k-points, light settings) and 23 s (36 k-points, spin-polarised) on 4 vCPUs (AMD EPYC).", "r²SCAN+rVV10 single point, 3 runs (10 atoms): from 10 s (120 k-points, spin-polarised, light settings) to 13 s (320 k-points) on 16 vCPUs (AMD EPYC), summing to 35 s.", "r²SCAN+rVV10 relaxation (10 atoms, 140 k-points, 6 steps): 25 s on 16 vCPUs (AMD EPYC).", "r²SCAN+rVV10 single point with band energies, 3 runs (10 atoms, 150 k-points): from 10 s (bands at 39 k-points) to 18 s (bands at 234 k-points) on 16 vCPUs (AMD EPYC), summing to 41 s.", "r²SCAN+rVV10 single point with density of states (10 atoms, 72 k-points, 576-point k-mesh for the density of states): 15 s on 16 vCPUs (AMD EPYC).", "r²SCAN+rVV10+SOC single point with density of states (10 atoms, 72 k-points, 576-point k-mesh for the density of states): 2.8 min on 16 vCPUs (AMD EPYC).", "r²SCAN+rVV10+SOC single point with band energies (10 atoms, 72 k-points, bands at 16 k-points): 18 s on 16 vCPUs (AMD EPYC).", "Together these used 83 vCPU-minutes."]}}